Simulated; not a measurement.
{"material": "Al0.75Sc0.25N with Ga on 8.33% of the cation sites, as a (0001) film at -3% biaxial strain", "series": ["Al0.75Sc0.25N with 4 X on cation sites, in a cell of 48 formula units, as a film at -3% strain: the element X changes", "Al0.75Sc0.25N with 4 Ga on cation sites, in a cell of 48 formula units, as a film: the strain changes", "Al0.75Sc0.25N with n Ga on cation sites, in a cell of 48 formula units, as a film at -3% strain: the number n changes"], "method": "Plane-wave PAW DFT in our DFT code, with static nuclei, in a neutral periodic cell of 48 formula units, Al32Sc12Ga4N48. Structures were searched with the learned potential PET-MAD, which also proposed the steps, and relaxed on r²SCAN+rVV10's forces at the k-point (¼, ¼, ¼). Values in r²SCAN, PBEsol and LDA are each relaxed again in that functional, on its own lattice, and HSE06's are single points on the r²SCAN+rVV10 structures. Energies, gaps and charges are taken on four k-points that include Γ, after a search for lower electronic states, which also tries spin in the main method, and in the others if the gap is narrow. A gap is between the last filled and the first empty level there, a defect's included. The smooth cutoff is centred at 570 eV, or 510 eV in HSE06. The film is a bulk cell with no surfaces, whose plane is held at this strain from the same composition's stress-free wurtzite phase (positive is tensile). Its height is free. The cations are in one fixed quasi-random arrangement. Coordinations are Hoppe's effective ones, with their weighted bond lengths. The layered structure is the wurtzite's own cell, relaxed with each column's mean buckling held at zero, so it needn't be a minimum. Two cells' levels are lined up by the mean electrostatic potential at their N atoms. There is no vibrational, surface or interface energy.", "known_errors": ["The checks against measurements give mean differences, for r²SCAN+rVV10 unless another method is named. Our marks were set beforehand. A value's is in brackets, and changes between compositions or stresses have to be within 50% of their size, with 80% going the right way.", "The lattice constant a, against AlScN and GaScN films: 0.8% off on 13 values (mark 1%); the changes are 31% off; 9 of 9 go the right way. This met our marks.", "The ratio c/a, against AlScN, AlBN, GaScN and ZnMgO films: 0.9% off on 20 values (mark 1.5%); the changes are 33% off; 12 of 12 go the right way. This met our marks.", "The HSE06 gap, against AlScN, AlBN, AlYN and ZnMgO films: 12% off on 13 values (mark 10%); the changes are 39% off; 7 of 8 go the right way. This missed our marks.", "The dopant's share past which rock salt is lower than wurtzite, against where it first appears in films: 33% off on 4 values (mark 25%). This missed our marks. It's 49% against 35 to 40% in AlScN, 37% against 58% in ZnMgO, and 19% against 30% in AlCrN.", "Other dopants weren't checked, nor the effects of vacancies or strain.", "VASP's r²SCAN+rVV10 differs by 1% on 7 energies (of 339 meV per formula unit on average).", "In undoped crystals, on 33 energies (of 350 meV per formula unit on average), the differences from the RPA are 3% for r²SCAN+rVV10, 5% for r²SCAN, 9% for PBEsol, 6% for LDA and 4% for HSE06.", "A doped cell's stress-free phases are searched twice, the second time harder. So a lower form may remain.", "Another quasi-random arrangement of the dopants changed 36 energies between phases by 5% on average, and 27 meV per formula unit at most."], "energy_over_the_wurtzite_phase_meV_per_formula_unit": {"layered hexagonal (held flat)": {"r²SCAN+rVV10": 553.7, "r²SCAN": 555.7, "PBEsol": 509.6, "LDA": 520.1, "HSE06": 548.5, "methods_agree_on_the_sign": "yes"}}, "lowest_of_these": {"r²SCAN+rVV10": "wurtzite", "r²SCAN": "wurtzite", "PBEsol": "wurtzite", "LDA": "wurtzite", "HSE06": "wurtzite"}, "changes": {"from": "Al0.75Sc0.25N with Ga on 8.33% of the cation sites, as a (0001) film at 0% biaxial strain", "the layered hexagonal (held flat) phase's energy over the wurtzite phase's, in meV per formula unit": {"r²SCAN+rVV10": 246.2, "r²SCAN": 239.8, "PBEsol": 242.2, "LDA": 253.1, "HSE06": 241.6, "methods_agree_on_the_sign": "yes"}, "the wurtzite phase's gap, in eV": {"r²SCAN+rVV10": 0.09, "r²SCAN": 0.08, "PBEsol": 0.13, "LDA": 0.14, "HSE06": 0.12, "methods_agree_on_the_sign": "yes"}, "the wurtzite phase's last filled and first empty levels, in eV": {"HSE06": [-0.21, -0.09]}}, "phases": {"wurtzite": {"search": "PET-MAD relaxed 17 starts, of which 17 kept this phase, and r²SCAN+rVV10 refined 1.", "r²SCAN+rVV10": {"a_A": 3.127, "c_A": 5.167, "c_over_a": 1.652, "mean_u": 0.3771, "least_and_most_buckling_of_a_column_A": [0.45, 0.72], "volume_per_cation_site_A3": 21.87, "by_element": {"Al": {"coordination": 4.0, "bond_A": 1.878, "bader_charge_e": 2.5}, "Ga": {"coordination": 4.0, "bond_A": 1.934, "bader_charge_e": 1.64}, "Sc": {"coordination": 4.0, "bond_A": 2.046, "bader_charge_e": 1.87}, "N": {"coordination": 3.8, "bond_A": 1.91, "bader_charge_e": -2.27}}, "mean_stress_in_the_plane_GPa": -11.6}, "r²SCAN": {"a_A": 3.13, "c_A": 5.175}, "PBEsol": {"a_A": 3.132, "c_A": 5.17}, "LDA": {"a_A": 3.108, "c_A": 5.126}, "gap_eV": {"r²SCAN+rVV10": 4.03, "r²SCAN": 4.05, "PBEsol": 3.59, "LDA": 3.57, "HSE06": 4.94}}, "layered hexagonal (held flat)": {"r²SCAN+rVV10": {"a_A": 3.127, "c_A": 4.72, "c_over_a": 1.51, "mean_u": 0.5, "least_and_most_buckling_of_a_column_A": [0.0, 0.0], "volume_per_cation_site_A3": 19.98, "by_element": {"Al": {"coordination": 3.1, "bond_A": 1.771, "bader_charge_e": 2.52}, "Ga": {"coordination": 3.0, "bond_A": 1.793, "bader_charge_e": 1.69}, "Sc": {"coordination": 3.9, "bond_A": 1.981, "bader_charge_e": 1.84}, "N": {"coordination": 3.0, "bond_A": 1.805, "bader_charge_e": -2.28}}, "mean_stress_in_the_plane_GPa": -49.1}, "r²SCAN": {"a_A": 3.13, "c_A": 4.782}, "PBEsol": {"a_A": 3.132, "c_A": 4.675}, "LDA": {"a_A": 3.108, "c_A": 4.609}, "gap_eV": {"r²SCAN+rVV10": 2.43, "r²SCAN": 2.56, "PBEsol": 1.91, "LDA": 1.82, "HSE06": 3.2}, "last_filled_and_first_empty_levels'_shifts_from_the_wurtzite_phase_eV": {"HSE06": [1.45, -0.29]}}}, "r²SCAN+rVV10_structure_of_the_wurtzite_phase": {"cell_A": [[9.38, 0.0, 0.0], [0.0, 10.832, 0.0], [0.0, 0.0, 10.333]], "fractional_positions": {"Al": "0.9998 0.0033 0.9971; 0.1613 0.2509 0.0036; 0.9984 0.1636 0.2487; 0.1627 0.4128 0.2472; 0.9936 0.0014 0.5005; 0.1546 0.2527 0.4970; 0.9953 0.1663 0.7497; 0.9989 0.4984 0.9970; 0.1584 0.9217 0.2580; 0.9950 0.4986 0.5027; 0.1577 0.7528 0.5035; 0.9922 0.6660 0.7460; 0.1590 0.9181 0.7451; 0.3294 0.1733 0.2600; 0.5023 0.4111 0.2562; 0.5077 0.2495 0.4955; 0.3312 0.4968 0.0085; 0.5022 0.7495 0.9956; 0.5055 0.9218 0.2572; 0.5085 0.7512 0.5053; 0.5050 0.9146 0.7440; 0.8363 0.2468 0.9972; 0.6699 0.1621 0.2582; 0.6740 0.9977 0.5006; 0.8339 0.2484 0.5026; 0.6732 0.1624 0.7434; 0.8362 0.7491 0.9935; 0.8384 0.9200 0.2513; 0.6739 0.5017 0.5044; 0.8338 0.7512 0.5034; 0.6748 0.6718 0.7492; 0.8384 0.9163 0.7461", "Ga": "0.1594 0.4145 0.7545; 0.0002 0.6695 0.2542; 0.8366 0.4149 0.7506; 0.6683 0.5038 0.9986", "Sc": "0.1541 0.7496 0.9979; 0.3308 0.9971 0.0097; 0.5055 0.2524 0.0088; 0.3331 0.9978 0.4864; 0.3291 0.1638 0.7431; 0.5066 0.4147 0.7474; 0.3347 0.6714 0.2476; 0.3287 0.4963 0.4911; 0.3323 0.6701 0.7481; 0.6732 0.9954 0.9968; 0.8364 0.4129 0.2492; 0.6698 0.6737 0.2477", "N": "0.0007 0.0026 0.1845; 0.1621 0.2478 0.1892; 0.9953 0.1641 0.4343; 0.1452 0.4121 0.4284; 0.9976 0.0044 0.6847; 0.1484 0.2520 0.6798; 0.0003 0.1679 0.9362; 0.1651 0.4158 0.9452; 0.0118 0.5060 0.1788; 0.1598 0.7630 0.1956; 0.9963 0.6638 0.4440; 0.1465 0.9127 0.4382; 0.9996 0.5036 0.6858; 0.1487 0.7554 0.6877; 0.9840 0.6547 0.9271; 0.1566 0.9243 0.9273; 0.3317 0.0038 0.2209; 0.5025 0.2446 0.2100; 0.3292 0.1855 0.4437; 0.5177 0.4141 0.4394; 0.3325 0.9832 0.6877; 0.5134 0.2394 0.6770; 0.3244 0.1729 0.9443; 0.4958 0.4264 0.9448; 0.3338 0.4848 0.1957; 0.5014 0.7693 0.1758; 0.3331 0.6829 0.4523; 0.5190 0.9100 0.4377; 0.3245 0.4935 0.6869; 0.5159 0.7529 0.6860; 0.3388 0.6604 0.9538; 0.4988 0.9076 0.9253; 0.6697 0.0005 0.1996; 0.8317 0.2355 0.1815; 0.6721 0.1628 0.4415; 0.8330 0.4139 0.4505; 0.6721 0.9975 0.6873; 0.8343 0.2465 0.6861; 0.6782 0.1702 0.9249; 0.8364 0.4120 0.9435; 0.6561 0.4963 0.1859; 0.8450 0.7612 0.1770; 0.6704 0.6657 0.4482; 0.8353 0.9143 0.4374; 0.6794 0.5109 0.6868; 0.8350 0.7539 0.6864; 0.6690 0.6723 0.9363; 0.8496 0.9098 0.9291"}}, "run_times": ["one phase's search with PET-MAD, and its r²SCAN+rVV10 relaxations in our DFT code, 2 runs (96 atoms): 196 to 245 s each on 8 vCPUs (AMD EPYC).", "one phase's r²SCAN+rVV10 relaxations in our DFT code as a clamped film, with starts and steps from PET-MAD (96 atoms): 118 s on 8 vCPUs (Intel Xeon).", "one route's r²SCAN+rVV10 relaxations and elastic bands in our DFT code, with starts and steps from PET-MAD (96 atoms): 1,266 s on 8 vCPUs (Intel Xeon).", "r²SCAN+rVV10 single points in our DFT code, with a search for lower electronic states and Bader charges (96 atoms): 653 s on 8 vCPUs (Intel Xeon).", "the phases, bands and saddle relaxed again in r²SCAN, in our DFT code, with steps from PET-MAD (96 atoms): 705 s on 8 vCPUs (Intel Xeon).", "r²SCAN single points in our DFT code, with a search for lower electronic states (96 atoms): 473 s on 8 vCPUs (Intel Xeon).", "the phases, bands and saddle relaxed again in PBEsol, in our DFT code, with steps from PET-MAD (96 atoms): 497 s on 8 vCPUs (AMD EPYC).", "PBEsol single points in our DFT code, with a search for lower electronic states (96 atoms): 85 s on 8 vCPUs (Intel Xeon).", "the phases, bands and saddle relaxed again in LDA, in our DFT code, with steps from PET-MAD (96 atoms): 567 s on 8 vCPUs (Intel Xeon).", "LDA single points in our DFT code, with a search for lower electronic states (96 atoms): 52 s on 8 vCPUs (AMD EPYC).", "HSE06 single points in our DFT code, with a search for lower electronic states (96 atoms): 26 s on one H100."]}